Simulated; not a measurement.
{"material": "amorphous SiO₂/largely crystalline HfO₂ with an oxide layer of Sm", "family": "dipole layers between amorphous silica and largely crystalline hafnia", "design": {"dopant": "Sm", "codopant": null, "share": 50}, "added_cations_1e14_per_cm2": {"Sm": 7.26}, "method": "Learned potentials made this structure. NEP89 quenched the two films, and PET-MAD relaxed them, and then, with every mass set to 25 u, melted the middle of the stack at 5000 K, held it at 3200 K for 4.5 ps, cooled it to 1400 K in 9 ps and then to 100 K, and relaxed it. r²SCAN in our DFT code at 500 eV (PAW, Γ point, dipole correction) then relaxed it for up to 12 steps, towards 0.12 eV/Å. Atoms tagged 0 stayed where the potentials put them, and those tagged 2 moved as one body. The undoped stacks' and crystalline oxides' values were calculated beforehand in our DFT code, with the same PAW files. A threshold shift is the vacuum step of a blank, which is the same stack with a layer of HfO₂, less this stack's. The learned potential is poor for open 4f shells, so it melted Y in place of Sm, and only the DFT relaxation tells the two apart. There Sm is trivalent, with its 4f electrons held in the core, so their levels are left out of the gap.", "check_against_measurements": "This method missed its check: for six elements, differences between mean shifts were 0.32 V off, where 0.25 was allowed and predicting no change gives 0.44. That supports a large change's direction, and not its size. The other quantities are unchecked. No measured shift was compared for Sm.", "limits": "There is no silicon channel, gate metal or fixed charge, and the layer was put at the interface by hand. The potentials have no explicit long-range electrostatics. PET-MAD's energies favour large dipoles more than r²SCAN's do, so it probably exaggerates differences between layers. The slab's free faces can set its gap. The melt's height is fixed by an assumed volume for each oxide, which the added thickness mostly repeats.", "note": "This is one small glass. Its step scatters from glass to glass by 0.6 to 1.2 V, depending on the layer, so only the mean of many is a prediction. A state's shares are as our DFT code divides it among the atoms, and another division would give other shares.", "caution": "Some of these results are doubtful; see the notes after them.", "zero_of_the_shifts": "The blank only adds HfO₂ to HfO₂, which should shift nothing, yet its vacuum step lies 0.26 ± 0.05 V from that of the stack with no layer, for an unknown cause. So the zero of these shifts is unsure by about that much, and those from the blank were mostly more negative than the measured ones.", "threshold_shift_of_all_cells_V": {"mean": -0.612, "standard_error": 0.08, "cells": 127, "mean_from_the_stack_with_no_layer": -0.344}, "r2SCAN": {"vacuum_step_hafnia_less_silica_eV": 0.39, "slab_gap_eV": 3.46, "highest_filled_state_shares": {"Si": 0.0, "O": 0.93, "Hf": 0.01, "Sm": 0.06}, "lowest_empty_state_shares": {"Si": 0.17, "O": 0.68, "Hf": 0.01, "Sm": 0.14}, "threshold_shift_V": -1.991, "largest_force_left_eV_per_angstrom": 0.426, "dopants": {"Sm": {"effective_coordination_number": 5.18, "oxygen_bond_angstrom": 2.299, "share_of_its_oxygens_on_Si": 0.04, "share_of_its_oxygens_on_Hf": 0.79}}, "Si_O_Si_bridges": 47, "oxygens_on_one_Si": 2, "O_O_bonds": 0}, "structure_from_the_learned_potentials": {"cell_angstrom": [10.5, 10.5, 29.0], "elements": "Si Si Si Si O Si O O O O O O O O Si O Si O O O O Si Si O Si O Si Si O Si O Si O O Si O O Si Si O Si O O O Si O Si O O O O O O O O Si O O O Si O O O O O O Si O O O Si O O O O Hf Hf Hf O O Hf O Hf O Hf O O Hf O O Hf Hf O O Hf Hf O O Hf Hf O O O O Hf O O Hf O Hf O O Hf O O O O O O O Hf O O O O Hf Hf O O O O O Hf Hf O O O O O O O O Hf Hf Sm Sm Sm O O Sm O O O O Sm Sm Sm O O O O Sm O O", "tags": "10110101010010101001100110010000001010010001110011011111001011010101111012222222211112211112212111111122111221212121221211121121221112221212222211111111111111111111", "positions_angstrom": [[5.508, 9.957, 12.65], [0.029, 0.477, 6.068], [4.402, 1.168, 10.714], [1.46, 1.029, 9.739], [0.359, 4.674, 5.428], [9.42, 2.508, 10.869], [9.82, 3.483, 7.451], [8.71, 1.208, 11.567], [0.684, 6.24, 7.638], [5.832, 9.901, 14.204], [0.181, 1.954, 5.416], [3.672, 9.9, 7.72], [10.332, 7.573, 9.874], [10.15, 7.222, 5.44], [4.549, 3.872, 9.394], [7.643, 7.976, 5.517], [10.32, 6.176, 9.006], [6.54, 6.491, 7.316], [8.519, 3.264, 5.148], [4.993, 10.436, 9.836], [1.516, 8.296, 11.97], [5.299, 6.483, 8.327], [2.772, 0.63, 7.118], [3.46, 6.545, 11.68], [8.363, 10.122, 11.248], [7.267, 3.893, 7.37], [9.726, 9.904, 8.589], [3.23, 4.952, 11.926], [4.418, 3.445, 7.819], [9.18, 8.419, 5.944], [9.658, 9.838, 5.268], [4.358, 3.107, 6.249], [4.987, 6.878, 5.237], [2.139, 1.494, 8.346], [0.216, 5.003, 11.683], [1.559, 10.446, 6.276], [4.228, 8.951, 12.317], [0.732, 6.16, 6.008], [6.57, 6.749, 5.727], [5.297, 7.992, 8.916], [3.713, 6.039, 5.9], [9.44, 8.628, 7.563], [3.912, 6.239, 7.504], [5.079, 2.516, 10.117], [4.262, 9.221, 9.066], [9.376, 8.106, 17.93], [8.556, 4.02, 8.325], [9.779, 0.637, 7.512], [4.976, 0.958, 12.218], [10.115, 6.441, 12.189], [2.232, 6.563, 5.507], [0.377, 2.074, 10.304], [5.444, 5.252, 9.394], [9.473, 9.085, 11.883], [8.482, 3.123, 9.683], [10.497, 7.889, 11.49], [7.074, 5.351, 5.077], [8.817, 5.601, 8.648], [9.731, 3.728, 11.932], [9.993, 3.36, 5.839], [0.489, 5.123, 10.078], [2.758, 1.025, 10.747], [3.708, 4.437, 5.552], [0.63, 10.13, 9.454], [3.584, 1.677, 6.16], [1.649, 4.8, 12.471], [7.146, 3.866, 5.745], [3.337, 4.243, 10.454], [3.069, 8.598, 9.968], [8.485, 9.983, 9.626], [3.084, 8.105, 11.511], [5.812, 2.971, 5.515], [2.65, 2.938, 17.982], [0.728, 6.621, 23.87], [7.731, 6.62, 23.863], [4.231, 0.002, 22.393], [5.98, 2.666, 23.493], [7.73, 0.004, 22.394], [5.98, 4.137, 22.1], [9.483, 6.665, 21.908], [9.48, 2.666, 23.5], [4.145, 9.956, 16.488], [4.214, 9.509, 18.565], [7.724, 2.811, 20.116], [5.942, 0.43, 15.918], [5.982, 6.664, 21.907], [9.481, 4.137, 22.109], [4.21, 4.274, 18.458], [7.719, 10.013, 16.424], [4.231, 5.486, 20.184], [7.738, 9.465, 18.442], [7.731, 5.251, 22.39], [7.726, 3.814, 23.92], [0.729, 7.978, 19.89], [0.731, 5.253, 22.396], [7.676, 4.224, 18.66], [4.329, 0.248, 20.257], [7.75, 7.997, 19.92], [0.68, 3.919, 17.808], [2.416, 1.757, 19.851], [4.194, 2.802, 19.978], [5.948, 0.36, 18.181], [2.477, 1.417, 21.91], [2.479, 9.39, 22.109], [9.459, 1.662, 19.827], [0.686, 0.352, 20.283], [2.578, 0.365, 18.428], [0.728, 0.004, 22.396], [5.982, 1.414, 21.91], [5.969, 6.96, 19.827], [2.477, 6.668, 21.912], [0.662, 2.808, 19.663], [4.23, 5.252, 22.392], [1.026, 10.201, 16.188], [4.232, 6.618, 23.866], [0.583, 4.909, 16.09], [9.479, 9.388, 22.104], [4.231, 3.811, 23.918], [4.444, 4.675, 16.305], [5.981, 9.386, 22.103], [5.949, 1.67, 19.789], [7.678, 0.24, 20.185], [7.738, 5.488, 20.252], [0.73, 1.371, 23.871], [0.708, 5.541, 20.3], [9.56, 6.814, 19.76], [2.48, 2.666, 23.496], [9.381, 0.329, 18.288], [7.729, 9.062, 23.921], [0.727, 9.064, 23.921], [2.404, 5.408, 18.23], [9.123, 2.911, 17.97], [2.394, 6.783, 19.718], [2.479, 7.916, 23.497], [4.231, 9.061, 23.92], [0.73, 3.814, 23.923], [4.436, 1.854, 15.386], [7.73, 1.371, 23.87], [5.949, 8.27, 18.058], [4.23, 1.369, 23.865], [2.48, 4.138, 22.107], [9.48, 1.417, 21.914], [5.981, 7.914, 23.493], [9.479, 7.915, 23.494], [2.533, 1.336, 16.437], [5.532, 3.514, 14.852], [9.195, 1.336, 16.338], [6.004, 3.104, 18.229], [3.885, 7.058, 15.159], [2.485, 8.611, 15.685], [9.464, 5.428, 18.203], [6.904, 9.696, 11.81], [0.626, 2.386, 16.443], [4.2, 8.0, 19.96], [9.628, 6.553, 16.181], [2.429, 5.482, 14.998], [5.698, 6.72, 16.337], [7.548, 5.941, 15.686], [4.049, 4.436, 13.221], [1.021, 7.189, 15.095], [2.598, 8.218, 17.959], [0.716, 9.537, 18.397], [6.013, 5.629, 18.286], [7.16, 2.055, 15.492]]}, "structure_after_r2SCAN": {"cell_angstrom": [10.5, 10.5, 29.0], "elements": "Si Si Si Si O Si O O O O O O O O Si O Si O O O O Si Si O Si O Si Si O Si O Si O O Si O O Si Si O Si O O O Si O Si O O O O O O O O Si O O O Si O O O O O O Si O O O Si O O O O Hf Hf Hf O O Hf O Hf O Hf O O Hf O O Hf Hf O O Hf Hf O O Hf Hf O O O O Hf O O Hf O Hf O O Hf O O O O O O O Hf O O O O Hf Hf O O O O O Hf Hf O O O O O O O O Hf Hf Sm Sm Sm O O Sm O O O O Sm Sm Sm O O O O Sm O O", "tags": "10110101010010101001100110010000001010010001110011011111001011010101111012222222211112211112212111111122111221212121221211121121221112221212222211111111111111111111", "positions_angstrom": [[5.439, 9.839, 12.55], [0.029, 0.477, 6.068], [4.364, 1.176, 10.724], [1.442, 1.042, 9.735], [0.359, 4.674, 5.428], [9.389, 2.497, 10.857], [9.82, 3.483, 7.451], [8.71, 1.186, 11.571], [0.684, 6.24, 7.638], [5.539, 9.678, 14.114], [0.181, 1.954, 5.416], [3.672, 9.9, 7.72], [10.34, 7.561, 9.88], [10.15, 7.222, 5.44], [4.511, 3.875, 9.371], [7.643, 7.976, 5.517], [10.319, 6.168, 9.003], [6.54, 6.491, 7.316], [8.519, 3.264, 5.148], [4.956, 10.465, 9.812], [1.476, 8.432, 11.956], [5.299, 6.483, 8.327], [2.772, 0.63, 7.118], [3.159, 6.517, 11.328], [8.34, 10.109, 11.235], [7.267, 3.893, 7.37], [9.726, 9.904, 8.589], [3.156, 4.93, 11.654], [4.418, 3.445, 7.819], [9.18, 8.419, 5.944], [9.658, 9.838, 5.268], [4.358, 3.107, 6.249], [4.987, 6.878, 5.237], [2.139, 1.494, 8.346], [0.208, 4.952, 11.657], [1.559, 10.446, 6.276], [4.272, 8.809, 12.038], [0.732, 6.16, 6.008], [6.57, 6.749, 5.727], [5.264, 7.988, 8.937], [3.713, 6.039, 5.9], [9.44, 8.628, 7.563], [3.912, 6.239, 7.504], [5.018, 2.545, 10.165], [4.236, 9.229, 9.064], [8.719, 8.588, 17.439], [8.556, 4.02, 8.325], [9.779, 0.637, 7.512], [4.904, 0.857, 12.213], [10.189, 6.421, 12.195], [2.232, 6.563, 5.507], [0.348, 2.083, 10.287], [5.433, 5.246, 9.39], [9.427, 9.055, 11.881], [8.456, 3.105, 9.667], [10.481, 7.887, 11.493], [7.074, 5.351, 5.077], [8.817, 5.601, 8.648], [9.681, 3.713, 11.927], [9.993, 3.36, 5.839], [0.436, 5.082, 10.051], [2.714, 1.027, 10.766], [3.708, 4.437, 5.552], [0.61, 10.142, 9.46], [3.584, 1.677, 6.16], [1.652, 4.677, 12.372], [7.146, 3.866, 5.745], [3.14, 4.233, 10.164], [2.947, 8.663, 9.855], [8.478, 9.979, 9.615], [2.993, 8.092, 11.369], [5.812, 2.971, 5.515], [2.038, 3.501, 17.517], [0.092, 7.082, 23.268], [7.095, 7.082, 23.261], [3.595, 0.463, 21.79], [5.344, 3.128, 22.891], [7.094, 0.465, 21.792], [5.344, 4.598, 21.498], [8.846, 7.127, 21.305], [8.843, 3.127, 22.897], [3.559, 10.364, 15.838], [3.582, 9.959, 17.94], [7.071, 3.286, 19.525], [5.445, 0.833, 15.433], [5.345, 7.126, 21.305], [8.845, 4.598, 21.507], [3.64, 4.75, 17.875], [7.232, 10.403, 15.925], [3.537, 5.954, 19.544], [7.147, 9.96, 17.916], [7.095, 5.713, 21.788], [7.09, 4.275, 23.318], [0.132, 8.432, 19.309], [0.095, 5.715, 21.793], [7.038, 4.714, 18.11], [3.717, 0.704, 19.641], [7.118, 8.487, 19.4], [-0.048, 4.478, 17.346], [1.814, 2.236, 19.257], [3.634, 3.268, 19.409], [5.358, 0.864, 17.546], [1.841, 1.879, 21.308], [1.843, 9.851, 21.507], [8.841, 2.147, 19.243], [0.092, 0.822, 19.673], [2.006, 0.884, 17.788], [0.092, 0.465, 21.794], [5.346, 1.875, 21.308], [5.356, 7.458, 19.243], [1.84, 7.129, 21.31], [0.034, 3.275, 19.105], [3.594, 5.714, 21.789], [0.372, 10.882, 15.454], [3.596, 7.08, 23.263], [-0.371, 5.446, 15.59], [8.843, 9.85, 21.502], [3.595, 4.273, 23.316], [3.79, 5.245, 15.8], [5.345, 9.847, 21.501], [5.328, 2.134, 19.2], [7.045, 0.727, 19.608], [7.08, 5.971, 19.689], [0.094, 1.833, 23.268], [0.088, 5.968, 19.617], [8.915, 7.316, 19.199], [1.844, 3.127, 22.894], [8.784, 0.831, 17.729], [7.093, 9.524, 23.318], [0.091, 9.525, 23.319], [1.679, 5.957, 17.476], [8.523, 3.415, 17.418], [1.77, 7.266, 19.077], [1.843, 8.378, 22.895], [3.595, 9.522, 23.317], [0.094, 4.275, 23.321], [4.112, 2.339, 14.978], [7.094, 1.832, 23.267], [5.352, 8.798, 17.525], [3.593, 1.831, 23.262], [1.844, 4.6, 21.504], [8.844, 1.878, 21.311], [5.344, 8.376, 22.891], [8.843, 8.376, 22.891], [2.061, 1.958, 15.818], [5.408, 4.117, 14.563], [8.818, 1.756, 15.667], [5.386, 3.594, 17.56], [3.144, 7.546, 14.374], [1.822, 9.285, 14.696], [8.718, 5.951, 17.666], [6.892, 9.68, 11.792], [0.148, 3.073, 15.886], [3.558, 8.469, 19.364], [8.77, 7.107, 15.6], [1.696, 5.991, 14.978], [4.966, 7.41, 15.644], [6.676, 6.189, 15.018], [4.302, 4.468, 12.606], [0.278, 7.844, 14.844], [2.043, 8.684, 17.318], [0.135, 9.985, 17.73], [5.422, 6.151, 17.696], [6.777, 2.327, 14.83]]}, "notes_on_the_results": {"known_limit": "Where our DFT code holds a lanthanide's 4f shell in the core, it uses pslibrary's PAW files with an added f projector. That projector was set by agreement with VASP, so a repeat in VASP isn't wholly independent. "}, "run_times": ["melt and quench of 2 cells with the learned potential PET-MAD, 64 runs (164 atoms): 2,172 to 5,386 s each on 4 vCPUs (AMD EPYC, Intel Xeon).", "r²SCAN relaxation in our DFT code, 128 runs (164 atoms): 154 to 1,190 s each on 16 vCPUs (AMD EPYC, Intel Xeon).", "HSE06 single point in our DFT code, 4 runs (164 atoms): 457 to 624 s each on 16 vCPUs (AMD EPYC)."]}